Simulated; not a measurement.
{"what": "One Ar atom of 50 eV hits bare Si(100), with buckled dimers (p(2×2)), after adding 10.2 Cl per nm², along the normal, as an ion from a plasma would", "aimed_at": "a point 0.1 Å from the highest Si atom", "series": "Other records change one of the energy, the projectile, the angle, the aim and the surface.", "method": "Born–Oppenheimer dynamics on r²SCAN forces from plane-wave PAW DFT in VASP, at a cutoff of 400 eV, with the PAW files Si_GW, H_GW, Cl_h and Ar_GW, the Γ point, Gaussian smearing of 0.08 eV and no dipole correction. Our script moved the atoms by velocity Verlet, with a varying time step. The slab was relaxed in r²SCAN, to forces of 0.03 eV/Å, and starts at rest, with no thermal or zero-point motion. The Ar arrives as a neutral atom with 50 eV far from the surface, and stands for an ion that has been neutralised on its way in. The atoms at the slab's back are on weak springs, with friction and a mass of at least 16 daltons, so that they take up the shock as a deep solid would. Atoms over 6.1 Å to the side of the first contact have a weaker friction, which takes up what would have spread sideways, unless the projectile has touched them or they're off their sites. Spin-polarised states are tried as atoms come loose. They're also tried every 70 steps while a bond is broken. From 294 fs on, up to 32 more trials come every four steps while a recoil of B, C, N, O, S, Se, Mo or W that has been torn from its bonds has no moment, or has come back with a high spin (when a lower one is tried), and up to 20 of them every ten steps while a bond is broken and there's no spin. A torn recoil counts as loose. If a trial's state is lower, and the atom or group that gains the moment is loose, that gets the difference back as motion, having been pulled back by too high a state. Otherwise the difference is lost. Whatever comes clear of the slab is taken out of the cell, and its energy is corrected for the rest of its way by calculating it and the slab apart. The run ends 60 fs after the last atom had 1 eV or was on its way out, or at a limit of time or steps. It goes on for up to 510 fs after the hardest collision while a halogen, or a projectile heavier than He, is driven in and most of the energy is potential, since it may then rebound. This one was calm at 534 fs, but was continued since something seemed to be on its way out. If a bond has changed, an atom other than H is over 2 Å from its place, or the slab has gained or lost an atom, it's then relaxed with its back held, which is a sudden quench.", "surface": "The slab was cut from the bulk crystal, with 7 atomic layers and an H-capped back. The lowest 2 layers and their H are held. The p(2×2) buckling stands in for the real face's closely related c(4×2). The modified layer is the lowest of 11,095 structures that a search on learned potentials tried, of which r²SCAN+rVV10 in our DFT code relaxed and ranked the best. It needn't be the form that a plasma leaves. For this impact it was repeated sideways, to 2 times the area and thickened by 2.7 Å of its crystal. The cell is Si₁₄₄Cl₂₄H₃₂, over 236 Å², and 15.7 Å thick. Here only 64 atoms count as its back, and the rest are free. Before the impact, as judged by distance, 24 of the cell's 24 Cl atoms are already bonded to the host (as 14 SiCl, 2 SiCl₂ and 2 SiCl₃).", "known_errors": "This is one trajectory, and no yield or mean. The first collision changes smoothly with the aim and the energy, but what leaves and what damage stays can change wholly with a shift of a few tenths of an Å, as a real surface's vibrations would bring. The surface is undamaged, where one under a plasma is soon disordered. The electrons stay in their ground state, so an ion's neutralisation energy and any heating of the electrons are left out. Along the part of its path that lies no more than 1 Å outside the slab, Lindhard and Scharff's formula puts the projectile's loss to them at 0.5 eV (under 1% of its energy), which is only a rough guide for so slow an atom. The usual cells' sizes and frictions were tested with the learned potential NEP89 and a ZBL repulsion, on 780 impacts of Ar at 25 to 75 eV on 13 surfaces, against cells of about 800 to 1,500 atoms, which for the amorphous ones were wider but no deeper. The projectile's fate was the same in 97%, and the energy that it kept differed by a mean 0.4% of the impact's. Where either cell lost an atom off its top, both lost as many in about 70%. The counts of broken bonds differed by 28% of their mean. This sort of impact hasn't been checked against measurements.", "doubts": ["Some of these results are doubtful; see the notes after them."], "depths": "Depths count down from the host's top, which is the highest atom of its own elements in the slab at rest, outside any loose molecule, and are negative above that. Bonds are judged by distance.", "first_atoms_near_the_line_of_flight_in_r²SCAN": [{"atom": "Cl", "depth_Å": -1.03, "off_the_line_by_Å": 1.85, "bonded_to": "1 Si", "its_shortest_bond_Å": 2.04, "Bader_charge_e": -0.72}, {"atom": "Si", "depth_Å": 0.0, "off_the_line_by_Å": 0.1, "bonded_to": "1 Si and 3 Cl", "its_shortest_bond_Å": 2.04, "Bader_charge_e": 2.1}, {"atom": "Cl", "depth_Å": -0.64, "off_the_line_by_Å": 1.93, "bonded_to": "1 Si", "its_shortest_bond_Å": 2.04, "Bader_charge_e": -0.73}, {"atom": "Cl", "depth_Å": -0.57, "off_the_line_by_Å": 1.87, "bonded_to": "1 Si", "its_shortest_bond_Å": 2.04, "Bader_charge_e": -0.73}], "outcome_in_r²SCAN": "The Ar is reflected, and keeps 0.74 eV (1.5% of its energy). Knocked off the top: Cl and SiCl₂. Once relaxed, atoms of the slab that have moved by over 1 Å: 3 Si and 3 Cl (the deepest began 2.5 Å beneath the host's top), of which 2 took a like atom's place. The furthest move is 3.25 Å. Bonds between its remaining atoms that are broken: 3 Si–Cl and 2 Si–Si. New ones: 5 Si–Si and 4 Si–Cl (2.06 to 2.55 Å).", "the_trajectory_in_r²SCAN": {"fs": 702, "steps": 273, "the_projectile's_greatest_depth_Å": -0.95, "its_closest_approaches_Å": {"Cl": 2.01, "Si": 1.38}, "falls_to_a_lower_electronic_state": ["0.44 eV at 97 fs"], "what_came_clear": [{"what": "Ar", "through": "the top", "clear_after_fs": 109, "kinetic_energy_far_away_eV": 0.74, "degrees_from_the_normal": 44, "turned_by_degrees": 136, "cost_of_the_rest_of_its_way_when_taken_out_eV": 0.03}, {"what": "Cl", "through": "the top", "clear_after_fs": 330, "from_depths_Å": [-0.6], "degrees_from_the_normal": 68, "cost_of_the_rest_of_its_way_when_taken_out_eV": 0.44}, {"what": "SiCl₂", "through": "the top", "clear_after_fs": 696, "from_depths_Å": [3.0, 1.2, -1.0], "degrees_from_the_normal": 12, "cost_of_the_rest_of_its_way_when_taken_out_eV": 0.09, "kinetic_energy_of_spinning_and_vibrating_then_eV": 0.64}], "greatest_kinetic_energy_of_one_of_the_slab's_atoms_eV": {"Si": {"in_the_trajectory": 20.48, "from_a_head-on_collision_of_two_free_atoms": 48.48}, "Cl": {"in_the_trajectory": 5.92, "from_a_head-on_collision_of_two_free_atoms": 49.82}}, "where_the_energy_is_at_the_end_eV": {"the_motion_of_all_that_left": 3.02, "the_motion_of_all_that_stayed": 6.56, "potential_energy": 21.04, "taken_up_by_friction": 18.81, "lost_in_changes_of_electronic_state": 0.44, "lost_by_the_total's_error": 0.13}, "some_steps": {"columns": ["fs", "the projectile's depth, Å", "its kinetic energy, eV", "its nearest atom, Å", "the slab's kinetic energy, eV", "the potential energy, eV"], "rows": [[0.8, -4.2, 50.02, "Cl 3.67", 0.0, -0.02], [5.0, -3.55, 49.91, "Cl 3.12", 0.0, 0.1], [9.2, -2.9, 48.99, "Cl 2.63", 0.0, 1.03], [13.5, -2.26, 44.97, "Cl 2.24", 0.1, 4.96], [18.1, -1.62, 33.39, "Si 1.65", 1.23, 15.36], [21.5, -1.25, 14.9, "Si 1.38", 7.71, 27.62], [28.5, -0.99, 1.08, "Si 1.88", 27.27, 21.62], [66.9, -1.15, 0.63, "Si 2.65", 24.01, 25.42], [99.8, -1.59, 0.77, "Si 3.88", 18.26, 30.44], [141.8, null, null, null, 13.14, 34.35], [687.3, null, null, null, 7.75, 21.11]]}}, "the_hardest_collision": {"about": "The step with the greatest force on the projectile, before anything had left. Its potential energy counts from the slab at rest and the projectile far away, and is a single point in each method on r²SCAN's structures. ", "fs": 21.5, "depth_Å": -1.25, "nearest_atom": "Si", "distance_Å": 1.38, "r²SCAN_force_eV_per_Å": 73.5, "the_projectile's_kinetic_energy_eV": 14.9, "potential_energy_eV": {"r²SCAN": 27.62, "r²SCAN+rVV10": 27.49, "PBEsol": 26.42, "RPBE": 28.03}, "the_methods'_spread": "1.61 eV, which is 3% of the impact's energy"}, "afterwards": {"about": "The slab was relaxed in r²SCAN to forces of 0.04 eV/Å, which can leave a few tenths of an eV of strain. The lasting energy is that of this slab, and of each atom or group that was taken out, relaxed and at rest, over the untouched slab's and the free projectile's. The other methods' are single points on r²SCAN's structures. One k-point couples the damage to its periodic images, so each method's value includes +0.26 eV, by which a shifted 2×2 mesh changes r²SCAN's on the same structures.", "lasting_energy_eV (negative is downhill)": {"r²SCAN": 9.48, "r²SCAN+rVV10": 9.8, "PBEsol": 8.75, "RPBE": 8.2}, "methods_on_its_sign": "they agree", "starting_places_with_no_like_atom_within_1_Å": "3 Si and 5 Cl", "net_moment_before_and_after_μB": [0.0, 0.7], "the_furthest_moves_of_over_1_Å": ["Cl from -3.00 -2.37 -0.66 to -0.23 -0.68 -0.58", "Cl from 0.68 -1.80 0.64 to 0.07 -4.33 -1.28", "Si from -0.09 -0.03 0.00 to 1.03 -1.13 -2.21", "Si from -2.56 -1.58 -2.52 to -4.04 0.27 -2.69", "Cl from -0.28 -3.96 -1.95 to -2.05 -2.78 -2.97", "Si from -0.70 -0.04 -2.31 to -1.61 0.28 -3.15"]}, "starting_structure": {"about": "36 atoms at and beneath the first contact, relaxed in r²SCAN. All places are in Cartesian Å, with x and y from the aim, and z from the host's top. The line of flight crosses x = y = 0 at z = 0.00.", "cell": [[10.872, 10.872, 0.0], [-10.872, 10.872, 0.0], [0.0, 0.0, 29.7]], "r²SCAN_gap_on_these_k-points_eV": 1.4, "atoms": ["Cl -1.82 0.33 1.03", "Cl 0.68 -1.80 0.64", "Cl 1.19 1.45 0.57", "Si -0.09 -0.03 0.00", "Cl -3.00 -2.37 -0.66", "Cl -2.00 3.22 -1.08", "Cl 3.78 -2.43 -1.07", "Cl -4.61 -5.32 -1.09", "Cl 2.01 4.76 -1.21", "Cl 2.01 -6.12 -1.21", "Cl -4.93 0.73 -1.24", "Cl 5.94 0.73 -1.24", "Cl -0.28 -3.96 -1.95", "Cl -0.28 6.91 -1.95", "Si -0.70 -0.04 -2.31", "Cl 2.37 1.11 -2.42", "Si -2.56 -1.58 -2.52", "Si 1.04 -5.30 -2.82", "Si 1.04 5.57 -2.82", "Si -1.42 2.29 -2.83", "Si -4.78 -4.54 -2.99", "Si 4.25 -2.98 -3.00", "Si -4.27 -0.05 -3.03", "Cl 4.36 3.29 -3.03", "Si -2.94 -3.50 -4.05", "Si -0.29 4.08 -4.06", "Si 2.46 -3.95 -4.17", "Si -3.08 1.56 -4.27", "Si 5.06 -1.20 -4.30", "Si 0.24 -0.55 -4.39", "Si 1.97 1.06 -4.46", "Si 1.16 -2.46 -5.47", "Si 1.08 2.93 -5.58", "Si -1.61 0.29 -5.65", "Si 3.77 0.19 -5.64", "Si -0.29 1.66 -7.01"]}, "notes_on_the_results": {"doubts": ["The run reached its limit of time at 702 fs, so more might yet have happened."]}, "run_times": ["r²SCAN relaxation in VASP (200 atoms): 1,520 s on 32 vCPUs (AMD EPYC).", "single points of a free atom or molecule in VASP, in several spin states (r²SCAN), 3 runs (1 to 3 atoms): 28 to 175 s each on 16 vCPUs (AMD EPYC).", "a leg of a r²SCAN trajectory in VASP, 18 runs (201 atoms): 885 to 12,978 s each on 32 vCPUs (AMD EPYC, Intel Xeon).", "single points in VASP (r²SCAN, r²SCAN+rVV10, PBEsol, RPBE), 3 runs (196 to 201 atoms): 521 to 1,468 s each on 32 vCPUs (AMD EPYC, Intel Xeon).", "single points of a free atom or molecule in VASP, in several spin states (r²SCAN, r²SCAN+rVV10, PBEsol, RPBE), 3 runs (1 to 3 atoms): 54 to 360 s each on 16 vCPUs (AMD EPYC, Intel Xeon).", "r²SCAN relaxation in VASP, after an impact, 2 runs (196 atoms): 3,545 to 13,178 s each on 32 vCPUs (Intel Xeon).", "r²SCAN relaxation in VASP, after an impact (3 atoms): 113 s on 4 vCPUs (AMD EPYC).", "single point in VASP (r²SCAN), 2 runs (196 to 200 atoms): 723 to 4,065 s each on 32 vCPUs (Intel Xeon).", "r²SCAN single point in VASP, with Bader's charges by critic2 (200 atoms): 354 s on 32 vCPUs (Intel Xeon)."]}